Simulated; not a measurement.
{"film": "amorphous InGaZnO₄ of low density (5.53 g/cm³)", "defect": "one added H", "method": "Plane-wave PAW DFT in VASP 6.6.1, with the potentials In_d, Ga_d_GW, Zn, O and H, at 450 eV, in a periodic amorphous cell of about 72 metal atoms, made self-consistent at the one k-point (¼, ¼, ¼). Each run begins with a rough one in PBEsol, which in a charged cell gives a BRMIX warning, as it starts from neutral atoms. Every run is a single point at a structure that r²SCAN relaxed in our DFT code, in a cell that a learned potential had quenched. A defect's structure is a minimum from a search about one site. It needn't be the lowest there, nor its charge the stable one. The cell has one defect for about 100 O, and a uniform background cancels any charge. Its O are matched to the perfect film's by the least movement, which also names any vacant site, and a distance from the defect is from the nearest of that site and its H. r²SCAN and LAK are meta-GGAs, and HSE06 is a screened hybrid. A shift is a core electron's binding energy, as XPS sees it, less its element's mean in the perfect cell. An initial-state shift has no hole, and is that of the depth of r²SCAN's 1s level, for the metals too. A shift with the hole comes from the cost in total energy of taking an electron from one atom's O 1s, In 3d, Ga 2p or Zn 2p shell and out of the cell, while the valence electrons relax, without spin, and the atoms and the other core electrons are held. That cost less the 1s level's depth is set against its mean over eight O, or two atoms of that metal, drawn at random from the perfect cell, and the difference is added to the initial-state shift. A defect's cell is aligned with the perfect one on the levels of the half of the atoms that lie furthest from the defect. The atoms described are any hydroxyl's O, the nearest metal to any H on metal and, where electrons are trapped, the nearby metal or pair of metals whose spheres gain most s electrons in r²SCAN. Beside an H, those must also match the metals that hold the electrons in our DFT code. If that leaves no O or no metal, the most changed one is added, which is that within 4 Å whose 1s level the defect moves most, up or down. In, Ga and Zn count as bonded to O within 2.65, 2.35 and 2.5 Å, and to H within 2.45, 2.2 and 2.25, and H to O within 1.3.", "film's_making": "The film is modelled by 8 cubic, periodic and stoichiometric cells of 168 atoms, with no surface and no hydrogen of their own. A learned potential cooled each from a melt, at 10 K/ps from 1,900 to 700 K, in a swollen box that it then released, which left it less dense, with wider voids. r²SCAN relaxed the cells to zero pressure, though a cube keeps a shear stress of about 1 GPa, and aged them: it put a vacancy (neutral, and +2) or a proton at each O, or a hydride beside each metal atom, relaxed, undid that and relaxed again, and kept any form that was over 0.04 eV lower with no O–O or metal–metal bond. A wider search can still find lower ones. A sputtered or ALD film isn't made so, and its structure may differ.", "known_errors": "An initial-state shift can have the wrong sign beside a defect: in our first 450 or so defects, r²SCAN's hole added 0.4 to 1.0 eV at a hydroxyl, and took 0.3 to 1.0 eV from a metal with trapped electrons, 0.2 ± 0.1 from a hydride's metal and 0.1 ± 0.2 from an O beside a vacancy. Beside a charged defect that was alone, with no free carriers, the shifts would be roughly 0.2 eV higher for each positive charge and lower for each negative one, which can be 100% of them, and that isn't added. The few drawn atoms leave the zero of the shifts with a hole unsure by about 0.04 eV, or 8% of a shift of 0.5 eV. In five defects' cells, a cutoff of 600 eV or four k-points moved r²SCAN's shifts by at most 0.01 eV, or 2% of their mean size. Between gases, such shifts were within about 5% of those of PySCF with all electrons, though each metal had only two or three gases. No larger cell was tried, and no second code has repeated a film.", "lab_check": "Against hydroxyls' measured O 1s shifts in eight crystalline hydroxides and oxyhydroxides, r²SCAN's were 14% (0.16 eV) off on average, mostly too small, which passes our bar of 25%. LAK's and HSE06's were 12% off. In amorphous InGaZnO₄, ZnGa₂O₄ and ZnAl₂O₄, seven separations of O 1s from a metal's line, less the same in that metal's own oxide, were 92% (0.23 eV) off in r²SCAN, which misses that bar, though the sources themselves scatter by 0.1 to 0.3 eV. The shifts of metal–metal bonds in GaSe and InSe had the right sign and were 33% too small, but are too few for a test. No shift at a vacancy or a hydride was checked.", "series": "XPS shifts: added H atoms in amorphous InGaZnO₄ of low density (5.53 g/cm³)", "cell": {"name": "cell 4, site 141", "atoms_with_no_defect": "In24 Ga24 Zn24 O96", "side_Å": 13.16, "film's_density_g/cm³": 5.53}, "charge": "−1", "hydrogen_is": "a hydroxyl", "atoms_within_4_Å_of_the_defect_or_described_below,_by_their_numbers_in_this_cell,_xyz_in_Å": "H 168: 0.00 0.00 0.00; O 106: 0.23 -0.91 -0.37; O 141: -0.09 1.43 0.74; Ga 41: 1.16 -1.67 1.10; Zn 55: 1.27 1.17 -1.88; O 115: 0.39 -0.74 2.45; In 7: -1.59 0.58 2.18; In 4: -0.60 -1.60 -2.24; Zn 52: 1.48 1.95 1.62; Ga 26: -0.94 2.84 -0.20; O 143: -0.35 0.49 -2.97; In 13: -2.86 -1.36 0.49; O 118: 0.61 2.87 -1.43; O 142: -3.22 0.19 -0.86; O 153: 2.58 -0.09 -2.22; O 88: 3.05 -1.27 0.89; O 160: -2.55 2.38 1.12; O 74: -2.20 -2.80 -1.08; O 73: 0.41 -3.41 -1.76; O 89: -2.22 2.87 -1.52; O 140: 2.66 1.04 2.76", "about_this_form": ["A wider search in r²SCAN has since found a lower form at this site and charge.", "In r²SCAN this form's highest filled level lies over the conduction edge or within 0.3 eV of it, so in a larger cell the band may take its electrons.", "Its H is bonded as at charge +1, and metals nearby trap the two further electrons. Except in Ga-rich films with no In, such forms nearly always lie over their site's form at +1 in HSE06, even with the Fermi level at the conduction edge.", "The film doesn't go back once this defect is undone, so its changes include a lasting rearrangement."], "atoms": [{"line": "O 1s of atom 106", "is": "a hydroxyl's O", "neighbours_(and_how_many_O_each_metal_has)": "Ga at 1.89 Å (4 O), In at 2.16 Å (6 O); H at 1.010 Å", "from_the_defect_Å": 1.01, "in_the_perfect_film": "Ga at 1.83 Å (4 O), Zn at 2.03 Å (4 O), In at 2.11 Å (6 O)", "moved_from_there_Å": 0.24, "initial-state_shift_in_r²SCAN_eV": 0.8, "of_which_the_change_from_the_perfect_film_eV": 0.98, "shift_with_the_hole_eV": {"r²SCAN": 1.25, "LAK": 1.38, "HSE06": 1.24}}, {"line": "In 3d of atom 7", "is": "a metal with a share of the trapped electrons", "neighbours": "O at 2.21, 2.25, 2.30, 2.39 and 2.42 Å; nearest metal In at 2.87 Å", "from_the_defect_Å": 2.76, "in_the_perfect_film": "O at 2.07, 2.10, 2.13, 2.21 and 2.23 Å; nearest metal Ga at 3.09 Å", "moved_from_there_Å": 0.45, "s_electrons_gained_in_r²SCAN": 0.14, "initial-state_shift_in_r²SCAN_eV": 0.08, "of_which_the_change_from_the_perfect_film_eV": 0.17, "shift_with_the_hole_eV": {"r²SCAN": -0.66, "LAK": -0.66, "HSE06": -0.78}}, {"line": "In 3d of atom 13", "is": "a metal with a share of the trapped electrons", "neighbours": "O at 2.09, 2.11, 2.23 and 2.39 Å; nearest metal In at 2.87 Å", "from_the_defect_Å": 3.2, "in_the_perfect_film": "O at 2.04, 2.06, 2.19, 2.22 and 2.24 Å; nearest metal In at 3.28 Å", "moved_from_there_Å": 0.3, "s_electrons_gained_in_r²SCAN": 0.09, "initial-state_shift_in_r²SCAN_eV": 0.08, "of_which_the_change_from_the_perfect_film_eV": 0.03, "shift_with_the_hole_eV": {"r²SCAN": -0.56, "LAK": -0.62, "HSE06": -0.65}}], "other_atoms_within_4_Å": {"columns": "the atom (and its neighbours), its distance from the defect in Å, its initial-state shift in r²SCAN, and the change in that from the perfect film, in eV", "rows": ["O 141 (InGaZn) 1.62 -0.17 0.12", "Ga 41 (4 O) 2.31 0.19 0.20", "Zn 55 (3 O, was 4 O) 2.55 0.83 0.85", "O 115 (In2Ga) 2.58 -0.65 -0.27", "In 4 (6 O) 2.82 0.47 0.29", "Zn 52 (3 O, was 4 O) 2.94 0.34 0.39", "Ga 26 (5 O, was 4 O) 3.00 -0.56 -0.11", "O 143 (InGaZn2) 3.04 0.28 0.21", "O 118 (Ga2Zn) 3.26 -0.17 -0.31", "O 142 (In3) 3.34 -0.81 -0.16", "O 153 (InGaZn) 3.41 0.11 0.36", "O 88 (Ga2Zn) 3.42 0.43 0.20", "O 160 (In2GaZn, was In3) 3.66 -0.91 -0.41", "O 74 (In3Zn) 3.72 0.09 0.04", "O 73 (InGaZn) 3.85 -0.03 0.12", "O 89 (InGaZn) 3.94 -0.94 -0.68", "O 140 (InGaZn) 3.97 -0.46 0.02"]}, "initial-state_shifts_in_r²SCAN_of_the_cell's_95_O_other_than_a_hydroxyl's": {"mean_change_from_the_perfect_film_of_the_12_within_4_Å_eV": -0.06, "greatest_eV": {"here": 0.87, "at_the_same_sites_in_the_perfect_film": 0.95}, "number_over_+0.8_eV": {"here": 3, "at_the_same_sites_in_the_perfect_film": 4}}, "rough_addition_to_the_shifts_beside_the_defect_if_it_were_alone,_with_no_background_or_free_carriers,_as_a_point_charge_in_the_film's_calculated_static_permittivity_eV": -0.23, "mean_seconds_for_one_hole_on_16_vCPUs,_with_the_last_two_starting_from_r²SCAN's_orbitals": {"the start in PBEsol": 247, "r²SCAN": 378, "LAK": 523, "HSE06": 2388}, "run_times": ["r²SCAN ground state, with core levels and field gradients, in VASP, 2 runs (168 to 169 atoms): 605 to 768 s each on 16 vCPUs (AMD EPYC).", "single points with a core hole in r²SCAN, then LAK, then HSE06, in VASP, 3 runs (169 atoms): 2,750 to 4,491 s each on 16 vCPUs (AMD EPYC).", "LAK ground state, with core levels and field gradients, in VASP (169 atoms): 868 s on 16 vCPUs (Intel Xeon).", "HSE06 ground state, with core levels and field gradients, in VASP (169 atoms): 3,094 s on 16 vCPUs (Intel Xeon)."]}